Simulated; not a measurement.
{"formula": "CsBa2SnS4Cl", "space_group": "P2_1/c", "property": "an insulator's optical gap, which is its quasiparticle gap less the exciton's binding", "method": {"name": "G₀W₀ with the Bethe–Salpeter equation, starting from the crystal as relaxed in r²SCAN+rVV10", "program": "dft", "as_run": ["Optical gap by G₀W₀ and the Bethe–Salpeter equation, in the DFT code, from r²SCAN's states on its structure from r²SCAN+rVV10. Spin–orbit coupling, phonons and the ions' screening are left out."], "by_quantity": ["optical gap: G₀W₀ and the Bethe–Salpeter equation, for the lowest exciton, which may be dark or indirect"], "in_general": "The lowest singlet exciton's binding energy is taken off G₀W₀'s gap from r²SCAN, which copper can make 1 eV too low. Spin–orbit coupling, phonons and the ions' screening are left out. The result missed 45 measured optical gaps above 3 eV by 0.4 eV on average, against HSE06's 0.8. It was 0.3 eV too high in d⁰ and f⁰ oxides under 5 eV, probably partly because our basis is incomplete, and averaged 0.3 too low above 5 eV. The DFT code calculates the quasiparticle levels and solves the equation. Our own scripts extrapolate both in k-points and basis, subtract the binding from the gap, and use the Wannier–Mott formula for an exciton that is too wide.", "caveats": ["No parameter was fitted to measurement, but r²SCAN is G₀W₀'s usual start here because it came nearest to measured gaps in tests, which may have included this crystal."]}, "notes": ["Optical gap by G₀W₀ and the Bethe–Salpeter equation, in the DFT code, from r²SCAN's states on its structure from r²SCAN+rVV10. Spin–orbit coupling, phonons and the ions' screening are left out."], "values": {"optical_gap_by_G₀W₀_and_the_Bethe–Salpeter_equation_in_eV": 3.78, "energy_of_the_lowest_direct_exciton_by_G₀W₀_and_the_Bethe–Salpeter_equation_in_eV": 3.78, "excess_of_the_least_direct_gap_over_the_band_gap_by_G₀W₀_before_the_exciton_in_eV": 0, "binding_energy_of_the_exciton_that_the_optical_gap_counts_in_eV": 0.73, "band_gap_by_G₀W₀_before_the_exciton_in_eV": 4.51, "is_found_to_have_a_dark_or_weak_lowest_exciton_with_no_bright_line_within_0.4_eV_(counted_as_no_if_its_brightness_isn't_calculated)": false}, "structure": {"cell": {"a": 9.986, "b": 8.824, "c": 12.534, "beta": 90.74}, "sites": [["Cs", "4e", 0.0214, 0.0844, 0.328], ["Ba", "4e", 0.2473, 0.6032, 0.4769], ["Ba", "4e", 0.4798, 0.0936, 0.3219], ["Sn", "4e", 0.2576, 0.1883, 0.5995], ["S", "4e", 0.06, 0.1746, 0.0582], ["S", "4e", 0.2809, 0.1279, 0.7852], ["S", "4e", 0.2828, 0.5387, 0.9991], ["S", "4e", 0.4466, 0.1585, 0.0619], ["Cl", "4e", 0.2832, 0.6713, 0.7262]], "relaxed_in": "r²SCAN+rVV10", "starting_structure": "a measured one from the Crystallography Open Database"}, "notes_on_the_results": {"notes": ["Band gap by G₀W₀: 4.51 eV, direct, at Γ. Other k-points, in another valley or along a flat band, lie so near an edge in energy that whether the gap is direct is too close to tell. Taken at face value, the valence band is 0.03 eV lower at the zone-boundary point k = (0, 0.5, 0.5) than at Γ, and the conduction band is 0.04 eV higher at the zone-boundary point k = (0, 0.5, 0) than at Γ. In r²SCAN+rVV10 the conduction-band bottom is at a point near k = (0.01, 0.44, 0.07), where G₀W₀'s band is too near its own bottom to tell which is lower. Here k is in the reciprocal axes of the conventional cell.", "On r²SCAN's bands, all moved by one shift, the equation binds the lowest singlet exciton by 0.78 eV below the least direct gap, with an electronic permittivity of 3.76 in the random-phase approximation, after numerical corrections to the 0.76 and 0.76 eV that meshes of 8 and 18 k-points give. On G₀W₀'s own levels, by a run on a coarse mesh, that becomes 0.73 eV.", "The lowest singlet is dark, with an oscillator strength of only about 0.008 per nm³. It sets the optical gap all the same, since it can still absorb a little, by itself or with a phonon. The first bright line lies about 205 meV above it.", "Optical gap: 3.78 eV, with a numerical error of about 0.07 eV.", "Spin–orbit coupling narrows r²SCAN's gap by 0.02 eV, which isn't included."], "on_the_method": {"uncertainty_of_the_calculation": {"optical gap": "0.07 eV"}}}, "run_times": {"this_calculation": ["G₀W₀@r²SCAN quasiparticle energies with their ground state, 3 runs (36 atoms): from 39 s (1 k-point, 2,656 bands, 100 eV screening cutoff) to 4.5 min (1 k-point, 2,862 bands, 105 eV screening cutoff) on 16 vCPUs (Intel Xeon), summing to 6.3 min.", "G₀W₀@r²SCAN quasiparticle energies with their ground state, 3 runs (36 atoms): from 1.7 min (4 k-points, 2,656 bands, 100 eV screening cutoff) to 11 min (1 k-point, 10,678 bands, 260 eV screening cutoff) on 60 vCPUs (AMD EPYC), summing to 18 min.", "r²SCAN single point, 2 runs (36 atoms): 11 s (12 k-points) and 19 s (36 k-points) on 16 vCPUs (Intel Xeon).", "r²SCAN single point with band energies, 8 runs (36 atoms): from 18 s (12 k-points, bands at 3 k-points) to 99 s (12 k-points, bands at 55 k-points) on 16 vCPUs (Intel Xeon), summing to 8.3 min.", "r²SCAN DFPT permittivity and Born charges with their ground state (36 atoms, 18 k-points, 96-point k-mesh for the field's response in a reduced basis): 17 min on 16 vCPUs (Intel Xeon).", "BSE@r²SCAN singlet and triplet excitons with their ground state and RPA screening, 3 runs (36 atoms, 56 valence and 12 conduction bands, 887 empty bands in the screening, 50 eV screening cutoff): from 6.6 min (8 k-points) to 23 min (18 k-points) on 16 vCPUs (Intel Xeon), summing to 36 min.", "BSE@r²SCAN singlet and triplet excitons with their ground state and RPA screening (36 atoms, 8 k-points, 72 valence and 47 conduction bands, 2,894 empty bands in the screening, 110 eV screening cutoff): 28 min on 32 vCPUs (AMD EPYC).", "BSE@G₀W₀@r²SCAN singlet exciton with its quasiparticle energies and ground state (36 atoms, 8 k-points, 56 valence and 12 conduction bands, 2,508 empty bands in the screening, 100 eV screening cutoff): 36 min on 32 vCPUs (AMD EPYC).", "r²SCAN+SOC single point with band energies (36 atoms, 12 k-points, with a search for the band edges over many further k-points): 99 s on 16 vCPUs (Intel Xeon).", "Together these used 71 vCPU-hours."]}}